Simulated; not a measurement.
{"formula": "Ca4Au3Sn", "space_group": "Pmm2", "property": "relaxed structure and formation energy", "method": {"name": "r²SCAN", "program": "dft", "known_error": "On alloys and other crystals with few anions or none in our tests, it missed measured formation enthalpies by 0.05 eV per atom and volumes by 1.5% on average. Its competing phases and elements may have used any of our builds. Put on one zero, their energies agreed within 0.13 meV per atom in nine of ten, but about one magnetic run in fifty ended in another state."}, "notes": ["A learned potential took the relaxation's first steps, and DFT finished it. No distortion of lower symmetry was looked for, except any that an order of spins or orbitals brings, so the crystal may be unstable against one.", "The values with spin–orbit coupling rest on a further run, with no atom moved. All the others leave it out.", "The hull is built from a list of measured and predicted phases of these elements, in the same method. Most of those were relaxed by a learned potential and then loosely by DFT, which in a few left the potential's cell as it was.", "In our tests the cohesive energies of 22 transition metals missed by 0.4 eV per atom on average, and a compound carries its elements' errors in proportion.", "The states at the Fermi level are averaged over about 0.1 eV.", "A label such as Ca1 counts that element's sites, in the structure's order.", "The formation energy is relative to fcc Ca, fcc Au and grey Sn.", "r²SCAN puts grey tin, the reference for Sn, about 0.1 eV per atom too far below white tin, the metal (against the real difference in Mehl et al., arXiv:2010.07168). So a metal's formation energy can be about 0.1 eV too high for each Sn atom, as our fit to measured intermetallics also finds, with a wide scatter. That changes its energy above the hull only where elemental Sn is a competing phase."], "caution": "Some of these results are doubtful; see the notes after them.", "structure": {"cell": {"a": 3.98, "b": 4.687, "c": 11.258}, "sites": [["Ca", "1a", 0, 0, 0], ["Ca", "1b", 0, 0.5, 0.2931], ["Ca", "1c", 0.5, 0, 0.5016], ["Ca", "1d", 0.5, 0.5, 0.7772], ["Au", "1a", 0, 0, 0.7187], ["Au", "1b", 0, 0.5, 0.5666], ["Au", "1c", 0.5, 0, 0.2268], ["Sn", "1d", 0.5, 0.5, 0.0656]], "relaxed_in": "r²SCAN", "before_relaxation": {"source": "a calculated one from the Alexandria database", "space_group": "Pmm2", "cell": {"a": 3.909, "b": 4.777, "c": 11.391}, "sites": [["Ca", "1a", 0, 0, 0], ["Ca", "1b", 0, 0.5, 0.2964], ["Ca", "1c", 0.5, 0, 0.5048], ["Ca", "1d", 0.5, 0.5, 0.7782], ["Au", "1a", 0, 0, 0.7236], ["Au", "1b", 0, 0.5, 0.5662], ["Au", "1c", 0.5, 0, 0.2297], ["Sn", "1d", 0.5, 0.5, 0.0664]]}}, "values": {"formation_energy_eV_per_atom": -0.793, "energy_above_hull_meV_per_atom": 38, "cohesive_energy_eV_per_atom": 3.53, "band_gap_eV": 0.0, "states_at_fermi_level_per_eV_per_atom": 0.49, "unenhanced_sommerfeld_coefficient_mJ_per_K2_per_mol_of_atoms": 1.14, "density_g_per_cm3": 6.88, "volume_Å3_per_atom": 26.25, "magnetic_order": "none", "formation_energy_with_spin_orbit_eV_per_atom": -0.797, "band_gap_with_spin_orbit_eV": 0.0, "states_at_fermi_level_with_spin_orbit_per_eV_per_atom": 0.49, "dimensions_of_bonding": 3, "is_polar": true, "nearest_neighbours_Å": {"Au–Au": 2.9, "Au–Sn": 2.96, "Ca–Au": 3.08, "Ca–Sn": 3.16}, "neighbours": {"Ca1": "4 Sn at 3.16 Å, 3 Au (1 at 3.17 and 2 at 3.24 Å) and 8 Ca (4 at 3.97, 2 at 3.98 and 2 at 4.05 Å)", "Ca2": "5 Au (1 at 3.08 and 4 at 3.16 Å), 2 Sn at 3.24 Å and 8 Ca (4 at 3.87, 2 at 3.98 and 2 at 4.05 Å)", "Ca3": "7 Au (1 at 3.09, 2 at 3.15 and 4 at 3.16 Å) and 8 Ca (4 at 3.87, 2 at 3.89 and 2 at 3.98 Å)", "Ca4": "6 Au (2 at 3.10 and 4 at 3.14 Å), 1 Sn at 3.25 Å and 8 Ca (2 at 3.89, 4 at 3.97 and 2 at 3.98 Å)", "Au1 and Au2": "2 Au at 2.90 Å and 7 Ca at 3.08 to 3.17 Å", "Au3": "2 Sn at 2.96 Å and 7 Ca (1 at 3.09, 4 at 3.16 and 2 at 3.24 Å)", "Sn": "2 Au at 2.96 Å and 7 Ca (4 at 3.16, 2 at 3.24 and 1 at 3.25 Å)"}, "shortest_distances_of_other_pairs_Å": {"Sn–Sn": 3.98}, "lowest_mixture_of_other_formulas": [{"formula": "Ca3Au3Sn", "space_group": "Pnma", "share_of_atoms": 0.438, "formation_energy_eV_per_atom": -0.839, "structure_is_by_analogy": true}, {"formula": "CaAu", "space_group": "P2_1/m", "share_of_atoms": 0.375, "formation_energy_eV_per_atom": -0.853, "structure_is_by_analogy": true}, {"formula": "Ca2Sn", "space_group": "Pnma", "share_of_atoms": 0.188, "formation_energy_eV_per_atom": -0.766, "structure_is_from": "the Materials Project"}], "energy_above_that_mixture_meV_per_atom": 38}, "notes_on_the_results": {"notes": ["Another structure of this formula, one from Alexandria in space group R-3m, lies 16 meV per atom below the crystal. That structure has a formation energy of −0.809 eV per atom and 24.7 Å³ per atom, and is listed with 8 atoms in its primitive cell. On its own mesh of k-points, that structure's gap is zero in r²SCAN.", "No lower state came from starting with parallel spins."]}, "run_times": {"relaxation_and_ground_state": ["The learned potential PET-MAD, first guess at the structure, which DFT may not use (8 atoms): 10 s on 4 vCPUs (Intel Xeon).", "r²SCAN single point, 5 runs (8 atoms): from 17 s (180 k-points, light settings) to 35 s (432 k-points) on 4 vCPUs (AMD EPYC), summing to 2.3 min.", "r²SCAN relaxation (8 atoms, 192 k-points, 4 steps): 11 s on 16 vCPUs (AMD EPYC).", "r²SCAN single point with band energies (8 atoms, 210 k-points, bands at 210 k-points): 16 s on 16 vCPUs (AMD EPYC).", "r²SCAN single point with density of states (8 atoms, 96 k-points, 768-point k-mesh for the density of states): 42 s on 4 vCPUs (AMD EPYC).", "r²SCAN+SOC single point with density of states (8 atoms, 96 k-points, 768-point k-mesh for the density of states): 49 s on 16 vCPUs (AMD EPYC).", "Together these used 33 vCPU-minutes."]}}